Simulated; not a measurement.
{"formula": "V2FeNiIr2Al2", "space_group": "P-4m2", "property": "electric field gradients and quadrupole couplings", "method": {"name": "r²SCAN", "program": "our DFT code", "known_error": "These runs use our DFT code's usual PAW data, as the ground state did."}, "notes": ["The gradients are for atoms at rest. Vzz is the tensor's principal value of largest size. A coupling is the size of eQVzz/h, for the isotope's tabulated quadrupole moment Q (Stone, IAEA, INDC(NDS)-0833, 2021). A site's number counts its element's sites in the structure's order.", "Spin–orbit coupling is left out, which can move the gradients at and beside Ir. In our tests it moved some heavy elements' by next to nothing, and Bi's in Bi₂Se₃ by over half.", "The remaining notes are on the crystal's structure and ground state.", "r²SCAN puts the magnetic metals Cr, Fe and Co too low in energy beside many of their compounds, so one that has been made can seem unstable, most of all where that element is among its competing phases.", "r²SCAN can give a metal moments that are too large, or that the real one lacks, and can choose the wrong order."], "caution": "Some of these results are doubtful; see the notes after them.", "values": {"sites": {"V": {"Vzz_1e21_V_per_m2": -1.04, "asymmetry": 0.15, "isotope": "51V", "quadrupole_coupling_size_MHz": 1.31, "highest_NQR_line_MHz": 0.28}, "Fe": {"Vzz_1e21_V_per_m2": 1.45, "asymmetry": 0.0}, "Ni": {"Vzz_1e21_V_per_m2": -4.12, "asymmetry": 0.47, "isotope": "61Ni", "quadrupole_coupling_size_MHz": 16.1, "highest_NQR_line_MHz": 8.35}, "Ir1": {"Vzz_1e21_V_per_m2": 6.84, "asymmetry": 0.98, "isotope": "191Ir", "quadrupole_coupling_size_MHz": 135, "highest_NQR_line_MHz": 77.5}, "Ir2": {"Vzz_1e21_V_per_m2": -6.84, "asymmetry": 0.0, "Vzz_axis": "along c", "isotope": "191Ir", "quadrupole_coupling_size_MHz": 135, "highest_NQR_line_MHz": 67.5}, "Al": {"Vzz_1e21_V_per_m2": -0.5, "asymmetry": 0.45, "isotope": "27Al", "quadrupole_coupling_size_MHz": 1.77, "highest_NQR_line_MHz": 0.512}}}, "structure": {"cell": {"a": 4.155, "c": 6.032}, "sites": [["V", "2g", 0, 0.5, 0.2406], ["Fe", "1a", 0, 0, 0], ["Ni", "1c", 0.5, 0.5, 0.5], ["Ir", "1b", 0.5, 0.5, 0], ["Ir", "1d", 0, 0, 0.5], ["Al", "2g", 0, 0.5, 0.7451]], "relaxed_in": "r²SCAN", "starting_structure": "a calculated one from the Open Quantum Materials Database"}, "ground_state": {"method": "r²SCAN", "program": "our DFT code", "energy_above_hull_meV_per_atom": 72, "magnetic_order": "ferrimagnetic"}, "notes_on_the_results": {"notes": ["By Löwdin's projections in our DFT code, Ir1's d orbitals hold 8.03 electrons, and dxy + dx²−y² − (dxz + dyz)/2 − dz² is −0.03, with z along the axis of Vzz; Ir2's d orbitals hold 8.10 electrons, and dxy + dx²−y² − (dxz + dyz)/2 − dz² is 0.00, with z along the axis of Vzz. These counts move charge from anions to cations, so they compare only between sites with like neighbours, and to about 0.03 electron. A positive imbalance makes Vzz more positive, but uneven p orbitals, which aren't counted, often outweigh it.", "The gradient at Ir1 and Ir2 is less sure than the known error says.", "The gradient at Ni is less sure than the known error says. In our repeats of gradients over 0.3 × 10²¹ V/m² that passed our other checks, our DFT code's and VASP's sizes differed by over a quarter at 17 of 48 sites of Ni, against 4% of the sites of most other elements.", "At V, Fe, Ni and Al, a coarser mesh of k-points may change the gradient by up to a quarter, or by 0.04 × 10²¹ V/m² where it is small.", "The gradients are those of the magnetic state, whose order, uneven filling of the orbitals or slight distortion can give a site a gradient or an asymmetry that the structure's symmetry forbids. Where it makes a site's atoms differ, the largest is given. Vzz runs from −6.84 to −2.80 at Ir2 and from +0.98 to +1.45 at Fe. An NQR line leaves out the hyperfine field of that order, which would split it.", "Where the asymmetry is near 1, Vzz's sign and axis say little.", "The remaining notes are on the crystal's structure and ground state.", "In its magnetic order, a distortion shifts atoms by up to 0.01 Å, which is averaged out in the structure that is given."]}, "run_times": {"this_property": ["Our DFT code, r²SCAN single point with electric field gradients (16 atoms, 896 k-points, spin-polarised): 87 s on 16 vCPUs (Intel Xeon).", "Our DFT code, r²SCAN single point with electric field gradients on a coarser k-mesh as a check (16 atoms, 400 k-points, spin-polarised): 2.0 min on 4 vCPUs (Intel Xeon).", "Our DFT code, r²SCAN single point (16 atoms, 400 k-points, spin-polarised): 46 s on 16 vCPUs (AMD EPYC).", "Together these used 43 vCPU-minutes."]}}